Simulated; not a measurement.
{"formula": "Cs2Cd2AsP", "space_group": "P4mm", "property": "relaxed structure and formation energy", "method": {"name": "r²SCAN+rVV10", "program": "dft"}, "notes": ["A learned potential took the relaxation's first steps, and DFT finished it. No distortion of lower symmetry was looked for, except any that an order of spins or orbitals brings, so the crystal may be unstable against one.", "The hull is built from a list of measured and predicted phases of these elements, in the same method. Most of those were relaxed by a learned potential and then loosely by DFT, which in a few left the potential's cell as it was.", "A label such as Cs1 counts that element's sites, in the structure's order.", "The formation energy is relative to bcc Cs, hcp Cd, grey As and black P (measured enthalpies usually start from red P or else from white P, which lies higher).", "Our list of phases has no other structure of this formula, so none was compared."], "caution": "Some of these results are doubtful; see the notes after them.", "structure": {"cell": {"a": 4.581, "c": 8.558}, "sites": [["Cs", "1a", 0, 0, 0], ["Cs", "1b", 0.5, 0.5, 0.2891], ["Cd", "2c", 0.5, 0, 0.6503], ["As", "1a", 0, 0, 0.4641], ["P", "1b", 0.5, 0.5, 0.8257]], "relaxed_in": "r²SCAN+rVV10", "before_relaxation": {"source": "a calculated one from the Open Quantum Materials Database", "space_group": "P4mm", "cell": {"a": 4.635, "c": 8.89}, "sites": [["Cs", "1a", 0, 0, 0], ["Cs", "1b", 0.5, 0.5, 0.314], ["Cd", "2c", 0.5, 0, 0.662], ["As", "1a", 0, 0, 0.4797], ["P", "1b", 0.5, 0.5, 0.8321]]}}, "values": {"formation_energy_eV_per_atom": -0.528, "energy_above_hull_meV_per_atom": 2, "cohesive_energy_eV_per_atom": 2.33, "band_gap_eV": 0.55, "gap_is_direct": false, "least_direct_gap_eV": 0.62, "density_g_per_cm3": 5.52, "volume_Å3_per_atom": 29.93, "magnetic_order": "none", "dimensions_of_bonding": 3, "is_polar": true, "nearest_neighbours_Å": {"Cd–P": 2.74, "Cd–As": 2.79, "Cs–As": 3.57, "Cs–P": 3.57}, "neighbours": {"Cs1": "4 P at 3.57 Å, 4 Cd at 3.77 Å and 1 As at 3.97 Å [1 more As at 4.59 Å]", "Cs2": "4 As at 3.57 Å, 4 Cd at 3.85 Å and 1 P at 3.97 Å [1 more P at 4.59 Å]", "Cd": "2 P at 2.74 Å, 2 As at 2.79 Å and 4 Cd at 3.24 Å [CdP₂As₂ tetrahedron]", "As": "4 Cd at 2.79 Å and 5 Cs (4 at 3.57 and 1 at 3.97 Å)", "P": "4 Cd at 2.74 Å and 5 Cs (4 at 3.57 and 1 at 3.97 Å)"}, "lowest_mixture_of_other_formulas": [{"formula": "CsCdAs", "space_group": "P4/nmm", "share_of_atoms": 0.5, "formation_energy_eV_per_atom": -0.568, "structure_is_by_analogy": true}, {"formula": "CsCdP", "space_group": "P4/nmm", "share_of_atoms": 0.5, "formation_energy_eV_per_atom": -0.491, "structure_is_from": "OQMD"}], "energy_above_that_mixture_meV_per_atom": 2}, "notes_on_the_results": {"notes": ["With a gap as narrow as this crystal's, r²SCAN+rVV10 can put the wrong valley lowest, as it does in Ge.", "Through its 2 As and 2 P, Cd shares edges with 4 Cd, and corners with 4 Cd (Cd–As/P–Cd 110 to 114°). That count leaves out Cs.", "The crystal's strongest bonds, judged by their lengths, formed layers before its relaxation, and now form a three-dimensional network. A bond that joins them, Cs–P, has shortened from 4.28 to 3.97 Å.", "No moments survive from a start with parallel spins.", "The band gap is indirect, from Z to Γ. The least direct gap lies at Γ.", "At its size, the gap in r²SCAN+rVV10 is typically 20 to 40% too narrow, by our tests, and can be under half the real one."], "on_the_method": {"known_error": "On compounds with a large volume per atom in our tests, it missed measured formation enthalpies by 0.06 eV per atom and volumes by 1.7% on average. Its competing phases and elements may have used any of our builds. Put on one zero, their energies agreed within 0.13 meV per atom in nine of ten, but about one magnetic run in fifty ended in another state."}}, "run_times": {"relaxation_and_ground_state": ["The learned potential PET-MAD, first guess at the structure, which DFT may not use (6 atoms): 11 s on 4 vCPUs (AMD EPYC).", "r²SCAN+rVV10 single point, 3 runs (6 atoms): from 6 s (192 k-points) to 9 s (256 k-points) on 4 vCPUs (AMD EPYC), summing to 23 s.", "r²SCAN+rVV10 relaxation (6 atoms, 100 k-points, 6 steps): 18 s on 4 vCPUs (AMD EPYC).", "r²SCAN+rVV10 single point with band energies, 2 runs (6 atoms, 128 k-points): 7 s (bands at 6 k-points) and 14 s (bands at 92 k-points) on 4 vCPUs (AMD EPYC).", "Together these used 4.9 vCPU-minutes."]}}